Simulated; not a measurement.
{"fragment": "Si3H8", "formula": "Si3H8", "covered_by": "Ti*, 24 in the cell, or 17.6 a nm²", "face": "C54-TiSi₂(111)", "about": "Part of a network of reactions for the thermal atomic layer deposition of TiSi2 on itself. The slab was cut from the crystal at rev-vdW-DF2's lattice (a = 4.805, b = 8.267, c = 8.541 Å), and is 6.9 Å thick, with its lowest 42% of atoms held and Si outermost. In rev-vdW-DF2 it had the lowest surface energy of 26 endings of 9 low-index faces that aren't polar, each in its smallest cell, at chemical potentials midway between those of the film's equilibria with its two neighbouring solids. In rev-vdW-DF2's tests of this slab with Cl, CO and an adatom, a finer k-mesh than the energies' moved an energy of adsorption by up to 0.01 eV (1.1%), a wider cell (where the site was the same) by 0.006 eV (0.5%), and more held layers by 0.04 eV (3.5%), where the percentages are of those energies' mean size. The film is taken to be this form of the crystal, though it may grow in another, or be amorphous.", "method": "Plane-wave PAW DFT in our DFT code. rev-vdW-DF2 made the structures and vibrations, from starts that learned potentials proposed, and r²SCAN+rVV10, optB88-vdW and RPBE are single points on those structures. optB88-vdW is close kin to rev-vdW-DF2, so their agreement shows little. RPBE has no dispersion, so it binds large fragments too weakly, to the slab and to each other. A star marks what is adsorbed. Energies are electronic, with no zero-point energy unless they say so. PET-MAD ran with D3 dispersion. The slab is Ti24Si48, with its lowest 30 atoms held, in a cell of 1.36 nm² by 27.5 Å, with a dipole correction. Its k-mesh is 2×2 shifted for structures and 3×3 for energies, which are extrapolated from a Gaussian smearing of 0.2 eV. Each energy had a search for lower electronic states. rev-vdW-DF2's also tested for a magnet, and the other methods have spin only where it found one. In a bond or a structure the slab's atoms are marked (s) and the layer's (l), and z is from the slab's highest atom under the layer alone. Atoms count as bonded within 1.22 times the sum of their covalent radii plus 0.1 Å, and hollows of different stacking aren't told apart. The layer serves as the surface. Its atoms stay near their places in the lowest arrangement found in which all touch the slab, and none of the slab's moves by over about 1.8 Å. Each energy is taken against that layer alone. Whatever the equation names is added to the whole layer. Whether such a layer would form, or last at a process's temperature, isn't tested here.", "the_layer_alone_in_rev-vdW-DF2": {"copies_by_their_bonds": {"Ti to 2 Si": 6, "Ti to 1 Si": 6, "Ti to 4 Si and 2 Ti": 6, "Ti to 3 Si and 1 Ti": 6}, "contacts_of_bonding_length_between_copies": {"Ti–Ti": 78}, "it_rebuilds_the_face": "It moves atoms of the slab by up to about 0.9 Å."}, "known_errors": ["Against 9 binding energies of H, O and small molecules on Ru, Rh and Ir, derived from measurements, the mean absolute error was 0.33 eV (29% of the mean size) in rev-vdW-DF2, 0.49 (43%) in r²SCAN+rVV10, 0.33 (29%) in optB88-vdW and 0.29 (25%) in RPBE. In rev-vdW-DF2, all of them were too strong. RPBE's error is mostly that of NH₃ and two alkanes, which it binds too weakly or not at all. In rev-vdW-DF2, 7 differences between them of over 0.2 eV (0.61 on average) were 25% off, and 100% had the right sign. So rev-vdW-DF2 missed our pass mark (0.2 eV and 25%, with differences under 50% off and 85% right in sign). Trends between faces are barely tested. No measured case had a halogen, a precursor or a large ligand, or was on Mo or a compound.", "That check is of clean faces. Among spectators only two values were checked, water's binding among O on Ru and CO's barrier to burning among O on Rh (with 0.44 of a layer, against the measured 0.5), and the mean absolute error was 0.18 eV (20% of the mean size) in rev-vdW-DF2, 0.33 (37%) in r²SCAN+rVV10, 0.18 (21%) in optB88-vdW and 0.27 (30%) in RPBE. These are too few for a pass.", "A lower arrangement may exist. A fragment that is no step's reactant has seldom had such a start.", "Of 161 random states and tops on covered faces, a search twice as long from another seed found one lower by over 0.1 eV for 29 (18%), by 1.12 eV at most, and only a higher one for 25. It found one for 1 of the 2 that had none.", "In 14 random cases with no spin in the narrower cells, VASP's r²SCAN+rVV10 gave the saddles' heights over their two ends within 0.008 eV of this program's on average (1.0% of their mean size), and 0.04 eV at worst."], "search": "The learned potential PET-MAD relaxed 112 starts. The starts brought the free molecule down onto the layer, so a lower form may lie behind a barrier. Another learned potential relaxed the lowest again, with more starts. DFT relaxed 2 of the proposed structures.", "outcome": "No minimum was found in which it and the layer both stay whole. In rev-vdW-DF2 the lowest of the starts that broke gave SiH2Si* + SiH* + 5 H*.", "run_times": ["a search for a fragment's layers with the learned potential PET-MAD (104 atoms): 3,936 s on 16 vCPUs (AMD EPYC).", "anneals by molecular dynamics, and relaxations with a learned potential, and not DFT (96 atoms): 111 s on one shared H100.", "relaxations with a learned potential, and not DFT, 2 runs (96 to 107 atoms): 1 to 45 s each on one shared H100.", "rev-vdW-DF2 relaxation of a slab in our DFT code, 6 runs (96 to 107 atoms): 233 to 2,129 s each on 16 vCPUs (AMD EPYC, Intel Xeon).", "rev-vdW-DF2 single point on a slab in our DFT code, with a search for lower electronic states, 3 runs (96 atoms): 186 to 1,286 s each on 16 vCPUs (AMD EPYC).", "a search for a fragment's poses with the learned potential PET-MAD (107 atoms): 1,715 s on 16 vCPUs (Intel Xeon).", "r²SCAN+rVV10 single point on a slab in our DFT code, with a search for lower electronic states (96 atoms): 538 s on 16 vCPUs (AMD EPYC).", "optB88-vdW single point on a slab in our DFT code, with a search for lower electronic states (96 atoms): 367 s on 16 vCPUs (AMD EPYC).", "RPBE single point on a slab in our DFT code, with a search for lower electronic states (96 atoms): 251 s on 16 vCPUs (AMD EPYC)."]}